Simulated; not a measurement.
{"material": "amorphous HfSrO₃ on GaN", "family": "amorphous insulators on GaN and silicon carbide", "design": {"channel": "GaN", "host": "Sr", "guest": "Hf", "share": 0.5, "nitrogen": 0}, "what": "one periodic stack of amorphous HfSrO₃ and GaN(0001), with two interfaces", "formula": "Ga120Hf21Sr21H18N120O72", "method": "Quenched from the melt with the learned potential PET-MAD, and partly relaxed in r²SCAN with the channel's inner planes held. The barriers use this stack's line-up, HSE06 edges for the channel, and dielectric-dependent PBE0 edges for the vibrating glass. The channel is two mirrored halves, whose backs are capped with hydrogen and face each other across a gap.", "check_against_measurements": {"summary": "Barriers for holes were compared with 18 photoemission values from three groups, mostly of simple oxides on GaN. A change of insulator within one group's values was 0.63 eV off, against 1.03 eV for predicting no change, but among the metal oxides alone it was hardly better than predicting no change. Barriers for electrons failed the same check (1.6 eV off, no better than no change), and oxynitrides, the interface's own dipole and the other properties are unchecked.", "properties": {"barrier for holes": {"bar": "missed, with an error in a change of 0.63 eV, where 0.5 was allowed and predicting no change gives 1.03", "least_change_taken_as_resolved": "0.65 eV"}}, "failed": {"barrier for electrons": "an error in a change of 1.63 eV, against a bar of 0.50 and 1.60 for predicting no change"}}, "known_limit": "Against 12 measured cases on GaN and SiC, ten of this method's conduction edges were within about 0.8 eV, as often high as low. MgO's was about 3 eV too low, and that of an oxide of Al and Ti 1.5 eV too high. So a change in the barrier for electrons between insulators was no better than predicting none.", "caveats": ["By our own rule, a cell is partly crystallised if its cations' strongest Bragg peak is over half a perfect crystal's. Glassy ones have 0.15 to 0.4 of it, and some lie between.", "The hybrid's gaps of these glasses can miss those of real films by about 2 eV either way. Silica's is 9.9 eV against a measured 8.9 (Afanas'ev and Stesmans, 2000), and MgO's barriers on GaN are 2.3 eV for holes and 0.1 for electrons, against a measured 1.2 and 2.8 (Supardan and colleagues, 2019)."], "against_photoemission": "This very pair wasn't compared. In the check's HfO₂ on GaN, the barrier for holes is 0.31 eV above the median of 2 series of measurements (whose values span 1.3 eV). This design may miss by another amount.", "quench_ps": 13.8, "partly_crystallised": false, "strongest_bragg_peak_of_the_cations": 0.322, "barriers_ev": {"electrons": 1.491, "holes": 0.995}, "r2scan_gap_at_one_k_point_ev": 2.053, "largest_force_left_ev_angstrom": 0.119, "structure_from_learned_potential": {"lattice_angstrom": [[9.567, 5.524, 0.0], [-9.567, 5.524, 0.0], [0.0, 0.0, 48.625]], "sites_fractional": [["Ga", 0.0262, 0.513, 0.5756], ["Ga", 0.1745, 0.8404, 0.576], ["Ga", 0.0027, 0.9985, 0.5773], ["Ga", 0.1712, 0.3307, 0.5774], ["Ga", 0.3142, 0.653, 0.5732], ["Ga", 0.3361, 0.1694, 0.5775], ["Ga", 0.5027, 0.5104, 0.5755], ["Ga", 0.6702, 0.8326, 0.5757], ["Ga", 0.5031, 0.994, 0.5778], ["Ga", 0.6654, 0.3346, 0.5815], ["Ga", 0.8374, 0.6681, 0.577], ["Ga", 0.8372, 0.1705, 0.5763], ["N", 0.1682, 0.6796, 0.5593], ["N", 0.3431, 0.0065, 0.5643], ["N", 0.1686, 0.1638, 0.5633], ["N", 0.3327, 0.4962, 0.5624], ["N", 0.4948, 0.8232, 0.5642], ["N", 0.5041, 0.34, 0.565], ["N", 0.6725, 0.668, 0.5628], ["N", 0.8369, 0.0024, 0.5637], ["N", 0.666, 0.1686, 0.5654], ["N", 0.8414, 0.4982, 0.5674], ["N", 0.0028, 0.8333, 0.5634], ["N", 0.0057, 0.3359, 0.5639], ["Ga", 0.1663, 0.6683, 0.5211], ["Ga", 0.3347, 0.001, 0.5239], ["Ga", 0.1669, 0.166, 0.5236], ["Ga", 0.333, 0.4986, 0.5227], ["Ga", 0.4993, 0.8324, 0.5236], ["Ga", 0.5007, 0.3338, 0.5244], ["Ga", 0.6675, 0.6668, 0.523], ["Ga", 0.8347, 0.0006, 0.5236], ["Ga", 0.6661, 0.1675, 0.5245], ["Ga", 0.8339, 0.499, 0.5249], ["Ga", 0.0005, 0.8334, 0.5236], ["Ga", 0.001, 0.3334, 0.5236], ["N", 0.0, 0.5, 0.5104], ["N", 0.1667, 0.8333, 0.5104], ["N", 0.0, 0.0, 0.5104], ["N", 0.1667, 0.3333, 0.5104], ["N", 0.3333, 0.6667, 0.5104], ["N", 0.3333, 0.1667, 0.5104], ["N", 0.5, 0.5, 0.5104], ["N", 0.6667, 0.8333, 0.5104], ["N", 0.5, 0.0, 0.5104], ["N", 0.6667, 0.3333, 0.5104], ["N", 0.8333, 0.6667, 0.5104], ["N", 0.8333, 0.1667, 0.5104], ["Ga", 0.0, 0.5, 0.4702], ["Ga", 0.1667, 0.8333, 0.4702], ["Ga", 0.0, 0.0, 0.4702], ["Ga", 0.1667, 0.3333, 0.4702], ["Ga", 0.3333, 0.6667, 0.4702], ["Ga", 0.3333, 0.1667, 0.4702], ["Ga", 0.5, 0.5, 0.4702], ["Ga", 0.6667, 0.8333, 0.4702], ["Ga", 0.5, 0.0, 0.4702], ["Ga", 0.6667, 0.3333, 0.4702], ["Ga", 0.8333, 0.6667, 0.4702], ["Ga", 0.8333, 0.1667, 0.4702], ["N", 0.1667, 0.6667, 0.457], ["N", 0.3333, 1.0, 0.457], ["N", 0.1667, 0.1667, 0.457], ["N", 0.3333, 0.5, 0.457], ["N", 0.5, 0.8333, 0.457], ["N", 0.5, 0.3333, 0.457], ["N", 0.6667, 0.6667, 0.457], ["N", 0.8333, 1.0, 0.457], ["N", 0.6667, 0.1667, 0.457], ["N", 0.8333, 0.5, 0.457], ["N", 0.0, 0.8333, 0.457], ["N", 1.0, 0.3333, 0.457], ["Ga", 0.1667, 0.6667, 0.4168], ["Ga", 0.3333, 1.0, 0.4168], ["Ga", 0.1667, 0.1667, 0.4168], ["Ga", 0.3333, 0.5, 0.4168], ["Ga", 0.5, 0.8333, 0.4168], ["Ga", 0.5, 0.3333, 0.4168], ["Ga", 0.6667, 0.6667, 0.4168], ["Ga", 0.8333, 1.0, 0.4168], ["Ga", 0.6667, 0.1667, 0.4168], ["Ga", 0.8333, 0.5, 0.4168], ["Ga", 0.0, 0.8333, 0.4168], ["Ga", 1.0, 0.3333, 0.4168], ["N", 0.0, 0.5, 0.4036], ["N", 0.1667, 0.8333, 0.4036], ["N", 0.0, 0.0, 0.4036], ["N", 0.1667, 0.3333, 0.4036], ["N", 0.3333, 0.6667, 0.4036], ["N", 0.3333, 0.1667, 0.4036], ["N", 0.5, 0.5, 0.4036], ["N", 0.6667, 0.8333, 0.4036], ["N", 0.5, 0.0, 0.4036], ["N", 0.6667, 0.3333, 0.4036], ["N", 0.8333, 0.6667, 0.4036], ["N", 0.8333, 0.1667, 0.4036], ["Ga", 0.0, 0.5, 0.3634], ["Ga", 0.1667, 0.8333, 0.3634], ["Ga", 0.0, 0.0, 0.3634], ["Ga", 0.1667, 0.3333, 0.3634], ["Ga", 0.3333, 0.6667, 0.3634], ["Ga", 0.3333, 0.1667, 0.3634], ["Ga", 0.5, 0.5, 0.3634], ["Ga", 0.6667, 0.8333, 0.3634], ["Ga", 0.5, 0.0, 0.3634], ["Ga", 0.6667, 0.3333, 0.3634], ["Ga", 0.8333, 0.6667, 0.3634], ["Ga", 0.8333, 0.1667, 0.3634], ["N", 0.1667, 0.6667, 0.3502], ["N", 0.3333, 1.0, 0.3502], ["N", 0.1667, 0.1667, 0.3502], ["N", 0.3333, 0.5, 0.3502], ["N", 0.5, 0.8333, 0.3502], ["N", 0.5, 0.3333, 0.3502], ["N", 0.6667, 0.6667, 0.3502], ["N", 0.8333, 1.0, 0.3502], ["N", 0.6667, 0.1667, 0.3502], ["N", 0.8333, 0.5, 0.3502], ["N", 0.0, 0.8333, 0.3502], ["N", 1.0, 0.3333, 0.3502], ["H", 0.3333, 1.0, 0.3292], ["H", 0.1667, 0.1667, 0.3292], ["H", 0.3333, 0.5, 0.3292], ["H", 0.5, 0.8333, 0.3292], ["H", 0.6667, 0.6667, 0.3292], ["H", 0.6667, 0.1667, 0.3292], ["H", 0.8333, 0.5, 0.3292], ["H", 0.0, 0.8333, 0.3292], ["H", 1.0, 0.3333, 0.3292], ["Ga", 0.0001, 0.4994, 0.9979], ["Ga", 0.1719, 0.8338, 0.9997], ["Ga", 0.9914, 0.9936, 0.0008], ["Ga", 0.158, 0.3246, 0.997], ["Ga", 0.3313, 0.6667, 0.9977], ["Ga", 0.3268, 0.165, 0.9995], ["Ga", 0.4914, 0.4916, 0.9988], ["Ga", 0.6637, 0.8237, 0.0024], ["Ga", 0.5005, 0.0009, 0.0084], ["Ga", 0.6557, 0.3292, 0.9996], ["Ga", 0.833, 0.6616, 0.0014], ["Ga", 0.8293, 0.1596, 0.0009], ["N", 0.1658, 0.6646, 0.0129], ["N", 0.3336, 0.0027, 0.0141], ["N", 0.1595, 0.162, 0.0132], ["N", 0.3261, 0.4962, 0.011], ["N", 0.4981, 0.8309, 0.0136], ["N", 0.4916, 0.3291, 0.0137], ["N", 0.6614, 0.6558, 0.014], ["N", 0.8267, 0.9934, 0.0148], ["N", 0.6666, 0.1683, 0.0142], ["N", 0.8297, 0.4921, 0.0127], ["N", 0.0018, 0.8307, 0.0128], ["N", 0.9959, 0.3298, 0.0121], ["Ga", 0.1664, 0.6659, 0.0528], ["Ga", 0.3312, 0.0007, 0.0544], ["Ga", 0.1658, 0.167, 0.053], ["Ga", 0.332, 0.4989, 0.0521], ["Ga", 0.4993, 0.8307, 0.0544], ["Ga", 0.499, 0.3332, 0.0533], ["Ga", 0.6658, 0.664, 0.0537], ["Ga", 0.8331, 0.9996, 0.0541], ["Ga", 0.669, 0.1694, 0.0545], ["Ga", 0.8335, 0.4986, 0.0529], ["Ga", 0.0005, 0.8333, 0.0532], ["Ga", 0.0007, 0.3338, 0.0525], ["N", 0.0, 0.5, 0.0666], ["N", 0.1667, 0.8333, 0.0666], ["N", 0.0, 0.0, 0.0666], ["N", 0.1667, 0.3333, 0.0666], ["N", 0.3333, 0.6667, 0.0666], ["N", 0.3333, 0.1667, 0.0666], ["N", 0.5, 0.5, 0.0666], ["N", 0.6667, 0.8333, 0.0666], ["N", 0.5, 0.0, 0.0666], ["N", 0.6667, 0.3333, 0.0666], ["N", 0.8333, 0.6667, 0.0666], ["N", 0.8333, 0.1667, 0.0666], ["Ga", 0.0, 0.5, 0.1068], ["Ga", 0.1667, 0.8333, 0.1068], ["Ga", 0.0, 0.0, 0.1068], ["Ga", 0.1667, 0.3333, 0.1068], ["Ga", 0.3333, 0.6667, 0.1068], ["Ga", 0.3333, 0.1667, 0.1068], ["Ga", 0.5, 0.5, 0.1068], ["Ga", 0.6667, 0.8333, 0.1068], ["Ga", 0.5, 0.0, 0.1068], ["Ga", 0.6667, 0.3333, 0.1068], ["Ga", 0.8333, 0.6667, 0.1068], ["Ga", 0.8333, 0.1667, 0.1068], ["N", 0.1667, 0.6667, 0.12], ["N", 0.3333, 1.0, 0.12], ["N", 0.1667, 0.1667, 0.12], ["N", 0.3333, 0.5, 0.12], ["N", 0.5, 0.8333, 0.12], ["N", 0.5, 0.3333, 0.12], ["N", 0.6667, 0.6667, 0.12], ["N", 0.8333, 1.0, 0.12], ["N", 0.6667, 0.1667, 0.12], ["N", 0.8333, 0.5, 0.12], ["N", 0.0, 0.8333, 0.12], ["N", 1.0, 0.3333, 0.12], ["Ga", 0.1667, 0.6667, 0.1602], ["Ga", 0.3333, 1.0, 0.1602], ["Ga", 0.1667, 0.1667, 0.1602], ["Ga", 0.3333, 0.5, 0.1602], ["Ga", 0.5, 0.8333, 0.1602], ["Ga", 0.5, 0.3333, 0.1602], ["Ga", 0.6667, 0.6667, 0.1602], ["Ga", 0.8333, 1.0, 0.1602], ["Ga", 0.6667, 0.1667, 0.1602], ["Ga", 0.8333, 0.5, 0.1602], ["Ga", 0.0, 0.8333, 0.1602], ["Ga", 1.0, 0.3333, 0.1602], ["N", 0.0, 0.5, 0.1734], ["N", 0.1667, 0.8333, 0.1734], ["N", 0.0, 0.0, 0.1734], ["N", 0.1667, 0.3333, 0.1734], ["N", 0.3333, 0.6667, 0.1734], ["N", 0.3333, 0.1667, 0.1734], ["N", 0.5, 0.5, 0.1734], ["N", 0.6667, 0.8333, 0.1734], ["N", 0.5, 0.0, 0.1734], ["N", 0.6667, 0.3333, 0.1734], ["N", 0.8333, 0.6667, 0.1734], ["N", 0.8333, 0.1667, 0.1734], ["Ga", 0.0, 0.5, 0.2136], ["Ga", 0.1667, 0.8333, 0.2136], ["Ga", 0.0, 0.0, 0.2136], ["Ga", 0.1667, 0.3333, 0.2136], ["Ga", 0.3333, 0.6667, 0.2136], ["Ga", 0.3333, 0.1667, 0.2136], ["Ga", 0.5, 0.5, 0.2136], ["Ga", 0.6667, 0.8333, 0.2136], ["Ga", 0.5, 0.0, 0.2136], ["Ga", 0.6667, 0.3333, 0.2136], ["Ga", 0.8333, 0.6667, 0.2136], ["Ga", 0.8333, 0.1667, 0.2136], ["N", 0.1667, 0.6667, 0.2268], ["N", 0.3333, 1.0, 0.2268], ["N", 0.1667, 0.1667, 0.2268], ["N", 0.3333, 0.5, 0.2268], ["N", 0.5, 0.8333, 0.2268], ["N", 0.5, 0.3333, 0.2268], ["N", 0.6667, 0.6667, 0.2268], ["N", 0.8333, 1.0, 0.2268], ["N", 0.6667, 0.1667, 0.2268], ["N", 0.8333, 0.5, 0.2268], ["N", 0.0, 0.8333, 0.2268], ["N", 1.0, 0.3333, 0.2268], ["H", 0.3333, 1.0, 0.2478], ["H", 0.1667, 0.1667, 0.2478], ["H", 0.3333, 0.5, 0.2478], ["H", 0.5, 0.8333, 0.2478], ["H", 0.6667, 0.6667, 0.2478], ["H", 0.6667, 0.1667, 0.2478], ["H", 0.8333, 0.5, 0.2478], ["H", 0.0, 0.8333, 0.2478], ["H", 1.0, 0.3333, 0.2478], ["O", 0.946, 0.4112, 0.8964], ["Sr", 0.5346, 0.91, 0.8757], ["Hf", 0.1493, 0.1462, 0.641], ["O", 0.9628, 0.9929, 0.9637], ["Sr", 0.0371, 0.3805, 0.6369], ["O", 0.2033, 0.1939, 0.7832], ["O", 0.6127, 0.2971, 0.9631], ["O", 0.3271, 0.2918, 0.6625], ["O", 0.2419, 0.9911, 0.7417], ["O", 0.7634, 0.9293, 0.8651], ["O", 0.1022, 0.7027, 0.8433], ["O", 0.0072, 0.6207, 0.652], ["O", 0.5213, 0.2556, 0.8858], ["O", 0.6798, 0.1607, 0.8495], ["O", 0.3406, 0.1825, 0.6157], ["O", 0.0587, 0.7363, 0.7126], ["Sr", 0.8123, 0.3212, 0.9387], ["O", 0.4854, 0.6109, 0.7618], ["Hf", 0.4723, 0.2743, 0.932], ["O", 0.1751, 0.9027, 0.8053], ["Sr", 0.7698, 0.7629, 0.7732], ["O", 0.1715, 0.2983, 0.6143], ["O", 0.3525, 0.5001, 0.8079], ["Sr", 0.8324, 0.3194, 0.7352], ["Hf", 0.1008, 0.1061, 0.745], ["Sr", 0.389, 0.0923, 0.7795], ["O", 0.2279, 0.6659, 0.7928], ["Hf", 0.371, 0.4017, 0.7743], ["Hf", 0.1281, 0.1307, 0.9389], ["O", 0.2235, 0.8591, 0.9635], ["O", 0.0065, 0.1677, 0.6617], ["Hf", 0.1167, 0.6314, 0.6844], ["O", 0.6459, 0.4042, 0.8321], ["O", 0.8485, 0.6461, 0.8071], ["Sr", 0.1933, 0.5058, 0.9321], ["O", 0.749, 0.2792, 0.7853], ["Hf", 0.2905, 0.8272, 0.8242], ["O", 0.9583, 0.9424, 0.8085], ["Sr", 0.1682, 0.3404, 0.6978], ["O", 0.6561, 0.123, 0.6617], ["Hf", 0.1317, 0.1182, 0.8229], ["O", 0.0703, 0.98, 0.8574], ["O", 0.0132, 0.5092, 0.9603], ["Sr", 0.0383, 0.7212, 0.9337], ["Hf", 0.1851, 0.9329, 0.7029], ["O", 0.2893, 0.2408, 0.913], ["Sr", 0.8753, 0.9773, 0.6958], ["O", 0.6287, 0.3403, 0.6195], ["Hf", 0.0278, 0.8065, 0.6363], ["O", 0.5183, 0.9613, 0.6156], ["O", 0.6824, 0.8366, 0.6131], ["Sr", 0.7863, 0.4756, 0.8762], ["O", 0.3564, 0.7008, 0.9608], ["O", 0.5243, 0.3601, 0.7756], ["O", 0.4602, 0.9167, 0.7949], ["O", 0.9315, 0.0828, 0.9127], ["Hf", 0.4343, 0.7051, 0.7934], ["O", 0.8805, 0.8004, 0.6648], ["O", 0.6566, 0.4726, 0.9183], ["O", 0.5924, 0.9374, 0.9249], ["Sr", 0.1578, 0.495, 0.8314], ["Hf", 0.7203, 0.4374, 0.7913], ["O", 0.062, 0.2411, 0.8357], ["Hf", 0.5215, 0.2088, 0.8481], ["O", 0.6569, 0.8477, 0.6633], ["O", 0.9788, 0.1811, 0.7345], ["O", 0.0259, 0.981, 0.6147], ["O", 0.6343, 0.8021, 0.8052], ["Hf", 0.6727, 0.6247, 0.943], ["O", 0.9849, 0.437, 0.6967], ["Sr", 0.7597, 0.3768, 0.6665], ["O", 0.3384, 0.1822, 0.8308], ["Hf", 0.9917, 0.7975, 0.831], ["O", 0.3009, 0.1672, 0.9623], ["O", 0.8542, 0.7215, 0.8653], ["O", 0.1351, 0.2996, 0.959], ["O", 0.4982, 0.5458, 0.6142], ["Sr", 0.8954, 0.1995, 0.8725], ["Hf", 0.772, 0.9648, 0.9413], ["Sr", 0.7141, 0.0565, 0.8088], ["O", 0.3955, 0.7222, 0.8387], ["O", 0.4932, 0.4803, 0.9604], ["Hf", 0.7085, 0.715, 0.6433], ["O", 0.6667, 0.7935, 0.9653], ["Hf", 0.4778, 0.3809, 0.6344], ["O", 0.7899, 0.1235, 0.9642], ["Sr", 0.3861, 0.7031, 0.6364], ["O", 0.7984, 0.5435, 0.7562], ["O", 0.6157, 0.5218, 0.6624], ["Sr", 0.0599, 0.7476, 0.7624], ["Sr", 0.2698, 0.0242, 0.8878], ["O", 0.4369, 0.0784, 0.9279], ["O", 0.3021, 0.3346, 0.7368], ["O", 0.3951, 0.9853, 0.8508], ["Sr", 0.4063, 0.0412, 0.6469], ["O", 0.8395, 0.1775, 0.614], ["O", 0.7557, 0.7874, 0.9158], ["Sr", 0.6292, 0.6735, 0.8439], ["O", 0.8387, 0.6892, 0.615], ["O", 0.8348, 0.6523, 0.9635], ["Hf", 0.9046, 0.9035, 0.8868], ["O", 0.2373, 0.5578, 0.67], ["Sr", 0.5804, 0.4557, 0.7203], ["Hf", 0.392, 0.8827, 0.9401], ["O", 0.1618, 0.9781, 0.6597], ["O", 0.2866, 0.8488, 0.6816], ["O", 0.1833, 0.5601, 0.6034], ["O", 0.0654, 0.9416, 0.915], ["O", 0.2791, 0.7847, 0.9093], ["O", 0.9492, 0.909, 0.7443], ["Hf", 0.6987, 0.0176, 0.6365], ["O", 0.1295, 0.0847, 0.7048], ["O", 0.6545, 0.3133, 0.7087], ["O", 0.1921, 0.8366, 0.6134]]}, "structure_after_r2scan": {"lattice_angstrom": [[9.567, 5.524, 0.0], [-9.567, 5.524, 0.0], [0.0, 0.0, 48.625]], "sites_fractional": [["Ga", 0.0254, 0.5132, 0.5756], ["Ga", 0.1745, 0.8404, 0.5763], ["Ga", 0.0035, 0.9993, 0.5775], ["Ga", 0.1714, 0.3308, 0.5775], ["Ga", 0.3143, 0.6532, 0.5738], ["Ga", 0.3369, 0.1705, 0.5777], ["Ga", 0.5033, 0.511, 0.5755], ["Ga", 0.6706, 0.8336, 0.5759], ["Ga", 0.5033, 0.995, 0.578], ["Ga", 0.6657, 0.3353, 0.5814], ["Ga", 0.8379, 0.6695, 0.5772], ["Ga", 0.8377, 0.171, 0.5763], ["N", 0.1688, 0.6797, 0.5594], ["N", 0.343, 0.007, 0.5645], ["N", 0.1692, 0.1643, 0.5634], ["N", 0.3331, 0.497, 0.5626], ["N", 0.4948, 0.8238, 0.5645], ["N", 0.5048, 0.3409, 0.5649], ["N", 0.6731, 0.6691, 0.5629], ["N", 0.8376, 0.0032, 0.5637], ["N", 0.6664, 0.169, 0.5654], ["N", 0.8415, 0.4993, 0.5674], ["N", 0.0034, 0.8341, 0.5635], ["N", 0.0064, 0.3368, 0.5639], ["Ga", 0.1665, 0.6685, 0.5212], ["Ga", 0.3348, 0.0011, 0.5241], ["Ga", 0.1669, 0.166, 0.5238], ["Ga", 0.333, 0.4987, 0.5229], ["Ga", 0.4992, 0.8323, 0.5239], ["Ga", 0.5007, 0.3339, 0.5244], ["Ga", 0.6677, 0.667, 0.5232], ["Ga", 0.8349, 0.0007, 0.5237], ["Ga", 0.6661, 0.1675, 0.5246], ["Ga", 0.834, 0.4993, 0.5251], ["Ga", 0.0006, 0.8336, 0.5238], ["Ga", 0.0011, 0.3335, 0.5237], ["N", 0.0, 0.5, 0.5104], ["N", 0.1667, 0.8333, 0.5104], ["N", 0.0, 0.0, 0.5104], ["N", 0.1667, 0.3333, 0.5104], ["N", 0.3333, 0.6667, 0.5104], ["N", 0.3333, 0.1667, 0.5104], ["N", 0.5, 0.5, 0.5104], ["N", 0.6667, 0.8333, 0.5104], ["N", 0.5, 0.0, 0.5104], ["N", 0.6667, 0.3333, 0.5104], ["N", 0.8333, 0.6667, 0.5104], ["N", 0.8333, 0.1667, 0.5104], ["Ga", 0.0, 0.5, 0.4702], ["Ga", 0.1667, 0.8333, 0.4702], ["Ga", 0.0, 0.0, 0.4702], ["Ga", 0.1667, 0.3333, 0.4702], ["Ga", 0.3333, 0.6667, 0.4702], ["Ga", 0.3333, 0.1667, 0.4702], ["Ga", 0.5, 0.5, 0.4702], ["Ga", 0.6667, 0.8333, 0.4702], ["Ga", 0.5, 0.0, 0.4702], ["Ga", 0.6667, 0.3333, 0.4702], ["Ga", 0.8333, 0.6667, 0.4702], ["Ga", 0.8333, 0.1667, 0.4702], ["N", 0.1667, 0.6667, 0.457], ["N", 0.3333, 1.0, 0.457], ["N", 0.1667, 0.1667, 0.457], ["N", 0.3333, 0.5, 0.457], ["N", 0.5, 0.8333, 0.457], ["N", 0.5, 0.3333, 0.457], ["N", 0.6667, 0.6667, 0.457], ["N", 0.8333, 1.0, 0.457], ["N", 0.6667, 0.1667, 0.457], ["N", 0.8333, 0.5, 0.457], ["N", 0.0, 0.8333, 0.457], ["N", 1.0, 0.3333, 0.457], ["Ga", 0.1667, 0.6667, 0.4168], ["Ga", 0.3333, 1.0, 0.4168], ["Ga", 0.1667, 0.1667, 0.4168], ["Ga", 0.3333, 0.5, 0.4168], ["Ga", 0.5, 0.8333, 0.4168], ["Ga", 0.5, 0.3333, 0.4168], ["Ga", 0.6667, 0.6667, 0.4168], ["Ga", 0.8333, 1.0, 0.4168], ["Ga", 0.6667, 0.1667, 0.4168], ["Ga", 0.8333, 0.5, 0.4168], ["Ga", 0.0, 0.8333, 0.4168], ["Ga", 1.0, 0.3333, 0.4168], ["N", 0.0, 0.5, 0.4036], ["N", 0.1667, 0.8333, 0.4036], ["N", 0.0, 0.0, 0.4036], ["N", 0.1667, 0.3333, 0.4036], ["N", 0.3333, 0.6667, 0.4036], ["N", 0.3333, 0.1667, 0.4036], ["N", 0.5, 0.5, 0.4036], ["N", 0.6667, 0.8333, 0.4036], ["N", 0.5, 0.0, 0.4036], ["N", 0.6667, 0.3333, 0.4036], ["N", 0.8333, 0.6667, 0.4036], ["N", 0.8333, 0.1667, 0.4036], ["Ga", 0.0, 0.5, 0.3634], ["Ga", 0.1667, 0.8333, 0.3634], ["Ga", 0.0, 0.0, 0.3634], ["Ga", 0.1667, 0.3333, 0.3634], ["Ga", 0.3333, 0.6667, 0.3634], ["Ga", 0.3333, 0.1667, 0.3634], ["Ga", 0.5, 0.5, 0.3634], ["Ga", 0.6667, 0.8333, 0.3634], ["Ga", 0.5, 0.0, 0.3634], ["Ga", 0.6667, 0.3333, 0.3634], ["Ga", 0.8333, 0.6667, 0.3634], ["Ga", 0.8333, 0.1667, 0.3634], ["N", 0.1667, 0.6667, 0.3502], ["N", 0.3333, 1.0, 0.3502], ["N", 0.1667, 0.1667, 0.3502], ["N", 0.3333, 0.5, 0.3502], ["N", 0.5, 0.8333, 0.3502], ["N", 0.5, 0.3333, 0.3502], ["N", 0.6667, 0.6667, 0.3502], ["N", 0.8333, 1.0, 0.3502], ["N", 0.6667, 0.1667, 0.3502], ["N", 0.8333, 0.5, 0.3502], ["N", 0.0, 0.8333, 0.3502], ["N", 1.0, 0.3333, 0.3502], ["H", 0.3333, 1.0, 0.3292], ["H", 0.1667, 0.1667, 0.3292], ["H", 0.3333, 0.5, 0.3292], ["H", 0.5, 0.8333, 0.3292], ["H", 0.6667, 0.6667, 0.3292], ["H", 0.6667, 0.1667, 0.3292], ["H", 0.8333, 0.5, 0.3292], ["H", 0.0, 0.8333, 0.3292], ["H", 1.0, 0.3333, 0.3292], ["Ga", 0.0001, 0.5009, 0.998], ["Ga", 0.1721, 0.8349, 0.9996], ["Ga", 0.9923, 0.9953, 0.0006], ["Ga", 0.1583, 0.3265, 0.997], ["Ga", 0.3316, 0.6681, 0.9976], ["Ga", 0.327, 0.1663, 0.9994], ["Ga", 0.4921, 0.493, 0.9986], ["Ga", 0.6642, 0.8252, 0.0023], ["Ga", 0.5008, 0.0022, 0.0083], ["Ga", 0.6556, 0.3299, 0.9995], ["Ga", 0.8331, 0.6628, 0.0014], ["Ga", 0.8295, 0.1608, 0.001], ["N", 0.1664, 0.666, 0.0129], ["N", 0.3337, 0.0039, 0.0141], ["N", 0.16, 0.1637, 0.0131], ["N", 0.327, 0.4976, 0.011], ["N", 0.4985, 0.8319, 0.0135], ["N", 0.4918, 0.3302, 0.0137], ["N", 0.6619, 0.6571, 0.0139], ["N", 0.8274, 0.9946, 0.0147], ["N", 0.6669, 0.1694, 0.0143], ["N", 0.8295, 0.4933, 0.0127], ["N", 0.002, 0.8319, 0.0128], ["N", 0.9964, 0.3312, 0.0121], ["Ga", 0.1664, 0.666, 0.0527], ["Ga", 0.3311, 0.0009, 0.0543], ["Ga", 0.1658, 0.1672, 0.0529], ["Ga", 0.332, 0.499, 0.0519], ["Ga", 0.4993, 0.8308, 0.0542], ["Ga", 0.4989, 0.3334, 0.0532], ["Ga", 0.6657, 0.6641, 0.0536], ["Ga", 0.8332, 0.9997, 0.054], ["Ga", 0.6691, 0.1696, 0.0544], ["Ga", 0.8335, 0.4988, 0.0528], ["Ga", 0.0005, 0.8334, 0.0531], ["Ga", 0.0008, 0.334, 0.0524], ["N", 0.0, 0.5, 0.0666], ["N", 0.1667, 0.8333, 0.0666], ["N", 0.0, 0.0, 0.0666], ["N", 0.1667, 0.3333, 0.0666], ["N", 0.3333, 0.6667, 0.0666], ["N", 0.3333, 0.1667, 0.0666], ["N", 0.5, 0.5, 0.0666], ["N", 0.6667, 0.8333, 0.0666], ["N", 0.5, 0.0, 0.0666], ["N", 0.6667, 0.3333, 0.0666], ["N", 0.8333, 0.6667, 0.0666], ["N", 0.8333, 0.1667, 0.0666], ["Ga", 0.0, 0.5, 0.1068], ["Ga", 0.1667, 0.8333, 0.1068], ["Ga", 0.0, 0.0, 0.1068], ["Ga", 0.1667, 0.3333, 0.1068], ["Ga", 0.3333, 0.6667, 0.1068], ["Ga", 0.3333, 0.1667, 0.1068], ["Ga", 0.5, 0.5, 0.1068], ["Ga", 0.6667, 0.8333, 0.1068], ["Ga", 0.5, 0.0, 0.1068], ["Ga", 0.6667, 0.3333, 0.1068], ["Ga", 0.8333, 0.6667, 0.1068], ["Ga", 0.8333, 0.1667, 0.1068], ["N", 0.1667, 0.6667, 0.12], ["N", 0.3333, 1.0, 0.12], ["N", 0.1667, 0.1667, 0.12], ["N", 0.3333, 0.5, 0.12], ["N", 0.5, 0.8333, 0.12], ["N", 0.5, 0.3333, 0.12], ["N", 0.6667, 0.6667, 0.12], ["N", 0.8333, 1.0, 0.12], ["N", 0.6667, 0.1667, 0.12], ["N", 0.8333, 0.5, 0.12], ["N", 0.0, 0.8333, 0.12], ["N", 1.0, 0.3333, 0.12], ["Ga", 0.1667, 0.6667, 0.1602], ["Ga", 0.3333, 1.0, 0.1602], ["Ga", 0.1667, 0.1667, 0.1602], ["Ga", 0.3333, 0.5, 0.1602], ["Ga", 0.5, 0.8333, 0.1602], ["Ga", 0.5, 0.3333, 0.1602], ["Ga", 0.6667, 0.6667, 0.1602], ["Ga", 0.8333, 1.0, 0.1602], ["Ga", 0.6667, 0.1667, 0.1602], ["Ga", 0.8333, 0.5, 0.1602], ["Ga", 0.0, 0.8333, 0.1602], ["Ga", 1.0, 0.3333, 0.1602], ["N", 0.0, 0.5, 0.1734], ["N", 0.1667, 0.8333, 0.1734], ["N", 0.0, 0.0, 0.1734], ["N", 0.1667, 0.3333, 0.1734], ["N", 0.3333, 0.6667, 0.1734], ["N", 0.3333, 0.1667, 0.1734], ["N", 0.5, 0.5, 0.1734], ["N", 0.6667, 0.8333, 0.1734], ["N", 0.5, 0.0, 0.1734], ["N", 0.6667, 0.3333, 0.1734], ["N", 0.8333, 0.6667, 0.1734], ["N", 0.8333, 0.1667, 0.1734], ["Ga", 0.0, 0.5, 0.2136], ["Ga", 0.1667, 0.8333, 0.2136], ["Ga", 0.0, 0.0, 0.2136], ["Ga", 0.1667, 0.3333, 0.2136], ["Ga", 0.3333, 0.6667, 0.2136], ["Ga", 0.3333, 0.1667, 0.2136], ["Ga", 0.5, 0.5, 0.2136], ["Ga", 0.6667, 0.8333, 0.2136], ["Ga", 0.5, 0.0, 0.2136], ["Ga", 0.6667, 0.3333, 0.2136], ["Ga", 0.8333, 0.6667, 0.2136], ["Ga", 0.8333, 0.1667, 0.2136], ["N", 0.1667, 0.6667, 0.2268], ["N", 0.3333, 1.0, 0.2268], ["N", 0.1667, 0.1667, 0.2268], ["N", 0.3333, 0.5, 0.2268], ["N", 0.5, 0.8333, 0.2268], ["N", 0.5, 0.3333, 0.2268], ["N", 0.6667, 0.6667, 0.2268], ["N", 0.8333, 1.0, 0.2268], ["N", 0.6667, 0.1667, 0.2268], ["N", 0.8333, 0.5, 0.2268], ["N", 0.0, 0.8333, 0.2268], ["N", 1.0, 0.3333, 0.2268], ["H", 0.3333, 1.0, 0.2478], ["H", 0.1667, 0.1667, 0.2478], ["H", 0.3333, 0.5, 0.2478], ["H", 0.5, 0.8333, 0.2478], ["H", 0.6667, 0.6667, 0.2478], ["H", 0.6667, 0.1667, 0.2478], ["H", 0.8333, 0.5, 0.2478], ["H", 0.0, 0.8333, 0.2478], ["H", 1.0, 0.3333, 0.2478], ["O", 0.9561, 0.4231, 0.8971], ["Sr", 0.5393, 0.9253, 0.8763], ["Hf", 0.1526, 0.1495, 0.6411], ["O", 0.9649, 0.9964, 0.9635], ["Sr", 0.0384, 0.3827, 0.6376], ["O", 0.2063, 0.2023, 0.7836], ["O", 0.6138, 0.2981, 0.9631], ["O", 0.3296, 0.2947, 0.6627], ["O", 0.2478, 0.9954, 0.7421], ["O", 0.7651, 0.9404, 0.8651], ["O", 0.1073, 0.7154, 0.8439], ["O", 0.0094, 0.6259, 0.653], ["O", 0.5238, 0.2628, 0.8863], ["O", 0.6861, 0.1749, 0.8504], ["O", 0.3434, 0.1865, 0.6157], ["O", 0.0628, 0.7415, 0.7133], ["Sr", 0.8122, 0.3234, 0.9384], ["O", 0.4842, 0.6191, 0.7619], ["Hf", 0.4738, 0.2786, 0.9319], ["O", 0.1812, 0.9161, 0.8059], ["Sr", 0.7728, 0.7688, 0.7734], ["O", 0.1717, 0.3002, 0.6144], ["O", 0.3555, 0.5117, 0.8084], ["Sr", 0.8324, 0.3218, 0.7357], ["Hf", 0.1033, 0.1121, 0.7455], ["Sr", 0.3949, 0.1022, 0.7797], ["O", 0.2285, 0.6748, 0.7933], ["Hf", 0.3712, 0.4102, 0.7748], ["Hf", 0.1294, 0.1361, 0.9387], ["O", 0.2226, 0.8615, 0.9634], ["O", 0.0097, 0.1707, 0.662], ["Hf", 0.118, 0.6345, 0.6853], ["O", 0.6517, 0.4174, 0.8325], ["O", 0.8615, 0.6544, 0.806], ["Sr", 0.1864, 0.5095, 0.9314], ["O", 0.7471, 0.2846, 0.7861], ["Hf", 0.2954, 0.8386, 0.8244], ["O", 0.9607, 0.9515, 0.8085], ["Sr", 0.1708, 0.3441, 0.6983], ["O", 0.6605, 0.1296, 0.6616], ["Hf", 0.1343, 0.1278, 0.8232], ["O", 0.0713, 0.9898, 0.8576], ["O", 0.0106, 0.512, 0.9605], ["Sr", 0.0372, 0.7265, 0.9333], ["Hf", 0.1896, 0.9374, 0.7034], ["O", 0.291, 0.2475, 0.9129], ["Sr", 0.877, 0.9822, 0.6961], ["O", 0.6306, 0.3439, 0.6193], ["Hf", 0.0292, 0.8099, 0.6366], ["O", 0.5198, 0.9664, 0.6158], ["O", 0.6862, 0.8423, 0.6131], ["Sr", 0.7946, 0.4876, 0.876], ["O", 0.3547, 0.7032, 0.9606], ["O", 0.5262, 0.3715, 0.7768], ["O", 0.4631, 0.9251, 0.7949], ["O", 0.9328, 0.0888, 0.9128], ["Hf", 0.436, 0.7143, 0.793], ["O", 0.8816, 0.8068, 0.6645], ["O", 0.6629, 0.4785, 0.9184], ["O", 0.5927, 0.9412, 0.9255], ["Sr", 0.1642, 0.5084, 0.833], ["Hf", 0.7235, 0.4461, 0.7915], ["O", 0.0646, 0.2515, 0.8355], ["Hf", 0.5261, 0.2214, 0.8484], ["O", 0.6578, 0.852, 0.6635], ["O", 0.9827, 0.1878, 0.7349], ["O", 0.0295, 0.9842, 0.6147], ["O", 0.6355, 0.8092, 0.8052], ["Hf", 0.674, 0.629, 0.9428], ["O", 0.9846, 0.4403, 0.6971], ["Sr", 0.7622, 0.3845, 0.6675], ["O", 0.3411, 0.1949, 0.8323], ["Hf", 0.9953, 0.8074, 0.8309], ["O", 0.3011, 0.1705, 0.9622], ["O", 0.8536, 0.7305, 0.8644], ["O", 0.1359, 0.3046, 0.9589], ["O", 0.5015, 0.5482, 0.6141], ["Sr", 0.9013, 0.2094, 0.8728], ["Hf", 0.7731, 0.9685, 0.9413], ["Sr", 0.7204, 0.0635, 0.81], ["O", 0.4004, 0.7344, 0.8395], ["O", 0.4958, 0.4826, 0.9602], ["Hf", 0.7087, 0.7189, 0.6434], ["O", 0.6681, 0.797, 0.9652], ["Hf", 0.4815, 0.3855, 0.6348], ["O", 0.7913, 0.1267, 0.9643], ["Sr", 0.3803, 0.7113, 0.6373], ["O", 0.7962, 0.547, 0.7558], ["O", 0.6188, 0.5256, 0.6627], ["Sr", 0.0644, 0.7529, 0.7634], ["Sr", 0.271, 0.0316, 0.8873], ["O", 0.4356, 0.0809, 0.9275], ["O", 0.3058, 0.3414, 0.7371], ["O", 0.4021, 0.9988, 0.8503], ["Sr", 0.411, 0.0484, 0.6476], ["O", 0.8419, 0.1795, 0.6139], ["O", 0.7563, 0.7915, 0.9154], ["Sr", 0.6229, 0.6824, 0.8445], ["O", 0.8402, 0.692, 0.6151], ["O", 0.8352, 0.657, 0.9635], ["Hf", 0.9054, 0.9111, 0.8865], ["O", 0.2369, 0.5597, 0.6704], ["Sr", 0.5783, 0.4571, 0.7211], ["Hf", 0.3907, 0.8852, 0.9398], ["O", 0.1643, 0.9812, 0.66], ["O", 0.2895, 0.8511, 0.6818], ["O", 0.1839, 0.5633, 0.6039], ["O", 0.0664, 0.9474, 0.9146], ["O", 0.2792, 0.7876, 0.9091], ["O", 0.9517, 0.9157, 0.7446], ["Hf", 0.7001, 0.0214, 0.6366], ["O", 0.1325, 0.0886, 0.7054], ["O", 0.6528, 0.3141, 0.7092], ["O", 0.1922, 0.8361, 0.6136]]}, "definitions": "The barrier for holes is the channel's valence edge less the insulator's, and that for electrons is the insulator's conduction edge less the channel's. By our own rule, the glass's valence edge passes over one filled level for every 20 anions, which in oxides usually puts it 0.2 to 0.7 eV under the highest, and with nitrogen can put it further. Its conduction edge passes over up to as many empty levels that are spread over fewer than ten atoms.", "run_times": ["r²SCAN and HSE06 on the channel's crystal (4 atoms): 11 s on 16 vCPUs (Intel Xeon).", "melt, quench and vibrations of the glass with PET-MAD, 6 runs (100 atoms): 870 to 2,480 s each on 4 vCPUs (AMD EPYC, Intel Xeon).", "r²SCAN relaxation of the glass in the DFT code, 6 runs (100 atoms): 321 to 1,198 s each on 16 vCPUs (AMD EPYC, Intel Xeon).", "levels of the glass in the DFT code, once with HSE06 and twice with dielectric-dependent PBE0, 6 runs (100 atoms): 383 to 1,085 s each on 16 vCPUs (AMD EPYC, Intel Xeon).", "melt and quench of the insulator on the channel with PET-MAD, 10 runs (282 atoms): 1,141 to 1,370 s each on 16 vCPUs (AMD EPYC).", "r²SCAN relaxation of the stack in the DFT code, 10 runs (372 atoms): 499 to 1,784 s each on 16 vCPUs (Intel Xeon)."]}